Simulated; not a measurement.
{"formula": "Re3Te4Cl", "space_group": "P-1", "property": "electric field gradients and quadrupole couplings", "method": {"name": "r²SCAN+rVV10", "program": "dft", "known_error": "In our tests on 74 crystals, 83 quadrupole couplings of various elements lay typically 10% from the measured ones, and within 25% four times in five, though small ones can be far off."}, "notes": ["The gradients are for atoms at rest. Vzz is the tensor's principal value of largest size. A coupling is the size of eQVzz/h, for the isotope's tabulated quadrupole moment Q (Stone, IAEA, INDC(NDS)-0833, 2021). A site's number counts its element's sites in the structure's order. The gradients are calculated with harder PAW data than usual, which can change the gradients at elements other than Re by about a tenth.", "Spin–orbit coupling is left out, which can move the gradients at and beside Re and Te. In our tests it moved some heavy elements' by next to nothing, and Bi's in Bi₂Se₃ by over half.", "The remaining notes are on the crystal's structure and ground state.", "Without spin–orbit coupling, a narrow gap in r²SCAN+rVV10 of a compound of Sb, Te, Hg or Tl can be too wide as well as too narrow.", "With spin–orbit coupling a gap in r²SCAN+rVV10 is usually too narrow, so it needn't be nearer the real one than the gap without."], "caution": "Some of these results are doubtful; see the notes after them.", "values": {"sites": {"Re1": {"Vzz_1e21_V_per_m2": -12.2, "asymmetry": 0.77, "Vzz_axis": "towards a neighbouring Te", "isotope": "187Re", "quadrupole_coupling_size_MHz": 571, "highest_NQR_line_MHz": 157}, "Re2": {"Vzz_1e21_V_per_m2": -9.48, "asymmetry": 0.2, "Vzz_axis": "at 14° to its shortest bond (to Cl)", "isotope": "187Re", "quadrupole_coupling_size_MHz": 445, "highest_NQR_line_MHz": 132}, "Re3": {"Vzz_1e21_V_per_m2": 8.14, "asymmetry": 0.67, "Vzz_axis": "at 78° to its shortest bond (to Re)", "isotope": "187Re", "quadrupole_coupling_size_MHz": 382, "highest_NQR_line_MHz": 107}, "Te1": {"Vzz_1e21_V_per_m2": -10.2, "asymmetry": 0.84}, "Te2": {"Vzz_1e21_V_per_m2": -7.7, "asymmetry": 0.74}, "Te3": {"Vzz_1e21_V_per_m2": -14.7, "asymmetry": 0.75}, "Te4": {"Vzz_1e21_V_per_m2": -16.7, "asymmetry": 0.76}, "Cl": {"Vzz_1e21_V_per_m2": 18.1, "asymmetry": 0.03, "isotope": "35Cl", "quadrupole_coupling_size_MHz": 35.8, "highest_NQR_line_MHz": 17.9}}}, "structure": {"cell": {"a": 7.019, "b": 7.046, "c": 9.167, "alpha": 75.73, "beta": 67.73, "gamma": 85.73}, "sites": [["Re", "2i", 0.1088, 0.2579, 0.4642], ["Re", "2i", 0.166, 0.6303, 0.2841], ["Re", "2i", 0.2081, 0.5354, 0.5721], ["Te", "2i", 0.073, 0.3436, 0.1716], ["Te", "2i", 0.1583, 0.1625, 0.7517], ["Te", "2i", 0.2887, 0.9072, 0.3917], ["Te", "2i", 0.4954, 0.4144, 0.3038], ["Cl", "2i", 0.3708, 0.7956, 0.0132]], "relaxed_in": "r²SCAN+rVV10", "starting_structure": "a guess, made by putting other elements into another crystal's structure, and relaxing or resizing it with learned potentials"}, "ground_state": {"method": "r²SCAN+rVV10", "program": "dft", "energy_above_hull_meV_per_atom": 0, "magnetic_order": "none"}, "notes_on_the_results": {"notes": ["By Löwdin's projections, Re1's d orbitals hold 6.05 electrons, and dxy + dx²−y² − (dxz + dyz)/2 − dz² is −0.09, with z along the axis of Vzz; Re2's d orbitals hold 5.93 electrons, and dxy + dx²−y² − (dxz + dyz)/2 − dz² is +0.19, with z along the axis of Vzz; Re3's d orbitals hold 6.05 electrons, and dxy + dx²−y² − (dxz + dyz)/2 − dz² is +0.04, with z along the axis of Vzz. These counts move charge from anions to cations, so they compare only between sites with like neighbours, and to about 0.03 electron. A positive imbalance makes Vzz more positive, but uneven p orbitals, which aren't counted, often outweigh it.", "Where the asymmetry is near 1, Vzz's sign and axis say little."]}, "run_times": {"this_property": ["r²SCAN+rVV10 single point with electric field gradients (16 atoms, 112 k-points, 800 eV cutoff): 74 s on 16 vCPUs (Intel Xeon).", "r²SCAN+rVV10 single point (16 atoms, 112 k-points): 33 s on 16 vCPUs (Intel Xeon).", "Together these used 29 vCPU-minutes."]}}